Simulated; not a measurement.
{"formula": "ZnSnN2", "space_group": "I-42d", "property": "Seebeck coefficient against doping and temperature", "of": {"carriers": "electrons"}, "method": {"name": "Boltzmann equation at a constant relaxation time, on HSE06's bands with spin–orbit coupling, as our own script fitted them to its levels and r²SCAN's", "program": "The DFT code and BoltzTraP2 26.3.1", "known_error": "In our tests on 16 doped crystals with gaps under 1 eV in r²SCAN, it missed 66 measured coefficients by 20 μV/K in the median, and nine in ten by under 70."}, "notes": ["BoltzTraP2 interpolated the bands from 255 k-points that symmetry leaves distinct, and misses further points near the edges by about 1 meV.", "Each mass is that of one parabolic band with as many electrons and the same conductivity or Seebeck coefficient.", "The values without an axis are for grains of all orientations side by side.", "While one sign of carrier conducts, the coefficient depends on how the relaxation time changes with energy, and not on its length. The second set of values has scattering in proportion to the density of states, which in doped crystals missed measurements by more, nearly always falling short, and sometimes had the wrong sign.", "The highest power factor is sought among the dopings of 10¹⁷ to 10²¹ per cm³ that give the coefficient the carriers' own sign, and leave the Fermi level within 0.5 eV of the gap.", "Doping only moves the Fermi level in the static crystal's bands, which is crude at 10²¹ per cm³. Phonon drag and polarons are left out, and whether the crystal can be so doped or so heated isn't calculated."], "caution": "Some of these results are doubtful; see the notes after them.", "structure": {"cell": {"a": 4.745, "c": 9.575}, "sites": [["Zn", "4a", 0, 0, 0], ["Sn", "4b", 0, 0, 0.5], ["N", "8d", 0.2468, 0.25, 0.125]], "relaxed_in": "r²SCAN", "starting_structure": "a calculated one from the Open Quantum Materials Database"}, "values": {"net_doping_per_cm3": [1e+18, 1e+19, 1e+20, 1e+21], "seebeck_coefficient_microvolt_per_K": {"300 K": [-218, -74, -22, null], "600 K": [-309, -136, -43, null], "900 K": [-366, -183, -64, null]}, "seebeck_coefficient_with_scattering_by_density_of_states_microvolt_per_K": {"300 K": [-168, -40, -5, null], "600 K": [-251, -85, -10, null], "900 K": [-302, -123, -18, null]}, "seebeck_coefficient_by_axis_microvolt_per_K": {"a": {"300 K": [-218, -74, -22, null], "600 K": [-309, -136, -43, null], "900 K": [-366, -183, -64, null]}, "c": {"300 K": [-218, -74, -22, null], "600 K": [-309, -136, -43, null], "900 K": [-366, -184, -65, null]}}, "conductivity_over_relaxation_time_1e18_per_ohm_m_s": {"300 K": [0.23, 2.1, 14, null], "600 K": [0.21, 1.9, 13, null], "900 K": [0.19, 1.8, 13, null]}, "conductivity_over_relaxation_time_by_axis_1e18_per_ohm_m_s": {"a": {"300 K": [0.23, 2.1, 14, null], "600 K": [0.21, 2.0, 13, null], "900 K": [0.2, 1.8, 13, null]}, "c": {"300 K": [0.23, 2.0, 13, null], "600 K": [0.21, 1.9, 13, null], "900 K": [0.19, 1.8, 13, null]}}, "undoped_seebeck_coefficient_microvolt_per_K": {"900 K": -448}, "undoped_seebeck_coefficient_with_scattering_by_density_of_states_microvolt_per_K": {"900 K": -608}, "undoped_seebeck_coefficient_by_axis_microvolt_per_K": {"a": {"900 K": -449}, "c": {"900 K": -445}}, "undoped_conductivity_over_relaxation_time_1e18_per_ohm_m_s": {"900 K": 0.0061}, "undoped_conductivity_over_relaxation_time_by_axis_1e18_per_ohm_m_s": {"a": {"900 K": 0.0062}, "c": {"900 K": 0.006}}, "undoped_carriers_of_each_sign_per_cm3": {"900 K": 2.7e+16}, "fermi_level_above_the_conduction_band_bottom_eV": {"300 K": [0.01, 0.13, 0.5, null], "600 K": [-0.05, 0.11, 0.49, null], "900 K": [-0.13, 0.08, 0.48, null]}, "conductivity_mass_in_electron_masses": {"300 K": [0.12, 0.14, 0.21, null], "600 K": [0.13, 0.14, 0.21, null], "900 K": [0.14, 0.15, 0.21, null]}, "seebeck_mass_in_electron_masses": {"300 K": [0.11, 0.12, 0.15, null], "600 K": [0.12, 0.12, 0.16, null], "900 K": [0.12, 0.13, 0.16, null]}, "highest_power_factor_over_relaxation_time_1e10_W_per_m_K2_s": {"300 K": 1.3, "600 K": 3.6, "900 K": 6.5}, "doping_at_that_power_factor_per_cm3": {"300 K": 3e+18, "600 K": 1e+19, "900 K": 2e+19}, "seebeck_coefficient_at_that_power_factor_microvolt_per_K": {"300 K": -136, "600 K": -133, "900 K": -133}, "gap_of_these_bands_eV": 1.18}, "ground_state": {"method": "r²SCAN", "program": "dft", "energy_above_hull_meV_per_atom": 8, "magnetic_order": "none"}, "notes_on_the_results": {"notes": ["The bands are r²SCAN's, corrected by a fit to HSE06's own levels at 43 k-points. Near the edges the fit misses a point that is left out of it by about 4 meV, on average.", "The bands have a gap of 1.18 eV, against a gap of 0.38 eV in r²SCAN with spin–orbit coupling.", "Within 0.3 eV of their bottom, the conduction bands have minima at Γ (one valley).", "The undoped values hang on the gap, and the coefficient above all on the assumption that electrons and holes have the same relaxation time. At 900 K they hold only for a perfect crystal, since a real one's defects can outnumber so few carriers. At 300 and 600 K the gap is too wide for the sums to give them.", "A null Seebeck coefficient at one doping is where the Fermi level would lie over 0.5 eV beyond the gap, which wasn't calculated.", "The remaining notes are on the crystal's structure and ground state.", "The crystal lies 8 meV per atom above another structure of this formula, one from the Materials Project in space group Pna2_1.", "In r²SCAN, a gap as narrow as this crystal's is often half the real one, or less."]}, "run_times": {"this_property": ["r²SCAN+SOC single point with band energies, 3 runs (8 atoms, 200 k-points): from 14 s (bands at 48 k-points) to 21 s (bands at 104 k-points) on 16 vCPUs (AMD EPYC), summing to 51 s.", "r²SCAN+SOC single point with band energies, 4 runs (8 atoms, 200 k-points): from 13 s (bands at 12 k-points) to 25 s (bands at 14 k-points) on 4 vCPUs (AMD EPYC), summing to 75 s.", "Gaussian-process model of a hybrid's correction to the bands, 3 runs: 1 s each on 4 vCPUs (AMD EPYC), summing to 3 s.", "HSE06+SOC single point with band energies, 2 runs (8 atoms, 75 k-points, light settings): 74 s (bands at 13 k-points) and 81 s (bands at 18 k-points) on 16 vCPUs (AMD EPYC).", "BoltzTraP2, band interpolation and Boltzmann transport (8 atoms, 10 bands, 255 irreducible k-points): 17 s on 4 vCPUs (AMD EPYC).", "BoltzTraP2, band interpolation and search for valleys (8 atoms, 10 bands, 255 irreducible k-points): 16 s on 4 vCPUs (AMD EPYC).", "Together these used 62 vCPU-minutes."]}}